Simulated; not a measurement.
{"formula": "Y3Fe6Al2", "space_group": "Im-3m", "property": "Bader charges", "method": {"name": "r²SCAN, with Bader's analysis of the density", "program": "our DFT code", "known_error": "In our tests on over 100 crystals, our DFT code's and VASP's mean charges of an element differed by 0.01 e in the median, and by about 0.3 e at most, in perchlorates, where our DFT code's match a calculation with all the electrons."}, "notes": ["A Bader charge is not an oxidation state: in a salt it's usually smaller, and in an alloy it also counts how the atoms share the space.", "Our own script averages the atoms' charges, and gives any maximum of the density on a bond between two like atoms of a non-metal or metalloid to those atoms.", "Electrons between the atoms, as in an electride, count as an atom's unless the density has a maximum there.", "The remaining notes are on the crystal's structure and ground state.", "r²SCAN puts the magnetic metals Cr, Fe and Co too low in energy beside many of their compounds, so one that has been made can seem unstable, most of all where that element is among its competing phases.", "r²SCAN can give a metal moments that are too large, or that the real one lacks, and can choose the wrong order."], "values": {"mean_charges_e": {"Y": 1.4, "Fe": -0.76, "Al": 0.31}, "mean_basin_volumes_Å3": {"Y": 16.7, "Fe": 17.2, "Al": 15.4}, "electrons_outside_the_atoms_per_formula_unit": 0.28}, "structure": {"cell": {"a": 9.072}, "sites": [["Y", "12e", 0.2767, 0, 0], ["Fe", "24h", 0, 0.3406, 0.3406], ["Al", "8c", 0.25, 0.25, 0.25]], "relaxed_in": "r²SCAN", "starting_structure": "a guess, made by putting other elements into another crystal's structure, and relaxing or resizing it with learned potentials"}, "ground_state": {"method": "r²SCAN", "program": "our DFT code", "energy_above_hull_meV_per_atom": 78, "magnetic_order": "ferromagnetic"}, "notes_on_the_results": {"notes": ["The density has maxima away from the nuclei, whose 0.28 electrons per formula unit belong to no atom."]}, "run_times": {"this_property": ["Our DFT code, r²SCAN single point with Bader charges (22 atoms, 7×7×7 k-mesh, spin-polarised): 73 s on 16 vCPUs (Intel Xeon)."]}}